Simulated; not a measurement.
{"formula": "Cd4Te3S", "space_group": "Pmm2", "property": "point defect", "of": {"defect": "interstitial S"}, "method": {"name": "HSE06 supercell at one k-point, with the atoms held where r²SCAN+rVV10 left them after a search in PBEsol, and corrected for its size", "program": "VASP 6.6.1, with our DFT code for the band gap and the permittivities, and pydefect 0.10.1 for the correction", "known_error": "This sort of defect wasn't checked systematically, but donors' levels deeper than 0.1 eV were 0.3 eV from measured ones on average, and anion vacancies' 0.5 eV."}, "notes": ["Charges from +2 to −2 were calculated, in a supercell of 48 atoms whose images lie 11.0 Å apart. There, at one mean-value k-point, away from Γ, VASP relaxed 18 defect structures with PBEsol, and then, with r²SCAN+rVV10, the best at each charge that the defect held. A relaxation stops, often at its first step in the second functional, once it is predicted to gain under 4 meV more in the first or 8 meV in the second, and that gain is counted. One that runs out of steps may have up to 50 meV left. The size correction (after Kumagai and Oba) uses a static permittivity of 10.3 to 10.6 by axis.", "Only its likeliest places were calculated, so a lower one may have been missed. Only the nearest neighbours are listed, so longer bonds may be left out.", "The remaining notes are on the crystal's structure and ground state.", "Without spin–orbit coupling, a narrow gap in r²SCAN+rVV10 of a compound of Sb, Te, Hg or Tl can be too wide as well as too narrow.", "With spin–orbit coupling a gap in r²SCAN+rVV10 is usually too narrow, so it needn't be nearer the real one than the gap without."], "caution": "The crystal's structure or ground state is in some doubt; see the notes after the results.", "structure": {"cell": {"a": 4.493, "b": 9.017, "c": 6.305}, "sites": [["Cd", "1a", 0, 0, 0], ["Cd", "1b", 0, 0.5, 0.0561], ["Cd", "2h", 0.5, 0.2697, 0.4989], ["Te", "1c", 0.5, 0, 0.2673], ["Te", "2g", 0, 0.2628, 0.7653], ["S", "1d", 0.5, 0.5, 0.2623]], "relaxed_in": "r²SCAN+rVV10", "starting_structure": "a calculated one, made by putting other elements into a structure from the Materials Project or the Crystallography Open Database and relaxing it with the learned potential PET-OMat"}, "values": {"host_band_gap_eV": 1.35, "stable_charges": [0], "transition_levels": []}, "ground_state": {"method": "r²SCAN+rVV10", "program": "our DFT code", "energy_above_hull_meV_per_atom": 21, "magnetic_order": "none"}, "notes_on_the_results": {"notes": ["VASP then ran HSE06 on three of the defect's structures and on the perfect cell, with the atoms held. Those are the states that were stable in r²SCAN or might become so, and the hybrid hasn't tested any other charge. The valence-band top is the perfect cell's highest level, moved by r²SCAN's step from its k-point to the true top, and the gap of 1.3 eV is HSE06's by our DFT code. These values leave out spin–orbit coupling, which narrows the ground state's gap by 0.18 eV.", "The defect is neutral at every Fermi level, with no level found in the gap. No positive state was found to be stable in the gap (though the crossing (+1/0) lies only 0.08 eV inside the valence band). No negative state was found to be stable in the gap (though the crossing (0/−2) lies only 0.42 eV inside the conduction band).", "Counting from the valence-band top, the study from r²SCAN+rVV10's energies, in the same gap, has no level in the gap.", "At a charge of 0, it has 1 S at 2.09 Å and 2 Cd at 2.54 Å, and one S atom has moved 1.1 Å away from it.", "The remaining notes are on the crystal's structure and ground state.", "Another structure of this formula, one from Alexandria in space group Pmn2_1, lies 7 meV per atom below the crystal."]}, "run_times": {"this_property": ["Our DFT code, r²SCAN single point, 2 runs (8 atoms): 12 s (140 k-points) and 21 s (36 k-points) on 4 vCPUs (AMD EPYC).", "Our DFT code, r²SCAN single point with band energies, 4 runs (8 atoms): from 11 s (96 k-points, bands at 4 k-points) to 65 s (96 k-points, bands at 108 k-points) on 4 vCPUs, summing to 2.3 min.", "Our DFT code, HSE06 single point (8 atoms, 72 k-points): 81 s on 16 vCPUs (AMD EPYC).", "Our DFT code, r²SCAN DFPT Γ-point phonons, permittivity and Born charges with their ground state (8 atoms, 96 k-points, 350-point k-mesh for the density and further k-points of its own for the field's response): 9.9 min on 4 vCPUs (Intel Xeon Platinum 8488C).", "pydefect, finite-size charge corrections, 20 runs: 2 to 4 s each on 4 vCPUs (AMD EPYC), summing to 47 s.", "Its runs, timed or not, include those on the perfect crystal, and the semilocal search for the defect's structures."]}}